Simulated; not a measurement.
{"formula": "Tl3Mg2PaSe6", "space_group": "C2/m", "property": "spin–orbit splittings at the band edges", "method": {"name": "r²SCAN with spin–orbit coupling", "program": "dft", "known_error": "In our tests on 11 semiconductors with no atom heavier than tellurium, r²SCAN's split-off energies were typically 5% under the measured ones (in Carrier and Wei, arXiv:cond-mat/0403409), while its gaps are usually too narrow, and its spin splittings have had only one test against measurement (Sakano et al., arXiv:1205.3005)."}, "notes": ["The bands, and so the gap, were made self-consistent with spin–orbit coupling, with no atom moved.", "The crystal has an inversion, which with time reversal keeps every level twofold, so no band's spins are split.", "Coordinates of k are in the reciprocal axes of the conventional cell.", "The remaining notes are on the crystal's structure and ground state.", "Few compounds of Pa have been made, so a missing competing phase is likelier than usual.", "The gap in r²SCAN+rVV10 is typically 20 to 30% too narrow, by our tests.", "With spin–orbit coupling a gap in r²SCAN+rVV10 is usually too narrow, so it needn't be nearer the real one than the gap without."], "values": {"r²SCAN_gap_without_the_coupling_eV": 1.33, "r²SCAN_gap_with_the_coupling_eV": 1.18, "valence_top_at": "zone-boundary point k = (0, 0, 0.5)", "conduction_bottom_at": "zone-boundary point k = (0.5, 0.5, −0.5)", "valence_spin_splitting_meV": 0, "valence_spin_splitting_coefficient_α_eV_Å": 0, "conduction_spin_splitting_meV": 0, "conduction_spin_splitting_coefficient_α_eV_Å": 0}, "structure": {"cell": {"a": 6.915, "b": 11.98, "c": 8.069, "beta": 106.55}, "sites": [["Tl", "2a", 0, 0, 0], ["Tl", "4g", 0, 0.3334, 0], ["Mg", "4h", 0, 0.1667, 0.5], ["Pa", "2d", 0, 0.5, 0.5], ["Se", "4i", 0.2331, 0, 0.7004], ["Se", "8j", 0.2333, 0.3333, 0.6994]], "relaxed_in": "r²SCAN+rVV10", "starting_structure": "a calculated one from the Alexandria database"}, "ground_state": {"method": "r²SCAN+rVV10", "program": "dft", "energy_above_hull_meV_per_atom": 0, "magnetic_order": "none"}, "notes_on_the_results": {"notes": ["Without the coupling, the conduction edge at the zone-boundary point k = (0, 1, 0) has three levels within 307 meV. With it, the second pair of levels there lies 226 meV higher than the first, and the third 407 meV higher. The closest fit to one threefold level has a split-off energy of 223 meV. That doesn't count as a value, since they may be unrelated f levels of Pa.", "Without the coupling, the valence edge isn't a threefold level that lies clear of the other bands, so it gets no split-off energy."]}, "run_times": {"this_property": ["r²SCAN single point, 2 runs (12 atoms): 18 s (30 k-points) and 40 s (120 k-points) on 4 vCPUs (Intel Xeon).", "r²SCAN single point with band energies (12 atoms, 30 k-points, bands at 77 k-points): 6 s on 16 vCPUs (AMD EPYC).", "r²SCAN single point with band energies (12 atoms, 30 k-points, bands at 45 k-points): 20 s on 4 vCPUs (Intel Xeon).", "r²SCAN+SOC single point with band energies (12 atoms, 30 k-points, with a search for the band edges over many further k-points): 14 s on 16 vCPUs (AMD EPYC).", "Together these used 11 vCPU-minutes."]}}